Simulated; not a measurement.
{"formula": "Y5CoGa2", "space_group": "Pbam", "property": "electric field gradients and quadrupole couplings", "method": {"name": "r²SCAN", "program": "dft", "known_error": "In our tests on 74 crystals, none a known magnet or with a U, 83 quadrupole couplings lay typically 10% from the measured ones, but small ones can be far off, and in four salts with nearly degenerate d orbitals Fe's Mössbauer splittings were mostly 1.6 to 3 times too large."}, "notes": ["The gradients are for atoms at rest. Vzz is the tensor's principal value of largest size. A coupling is the size of eQVzz/h, for the isotope's tabulated quadrupole moment Q (Stone, IAEA, INDC(NDS)-0833, 2021). A site's number counts its element's sites in the structure's order.", "The remaining notes are on the crystal's structure and ground state.", "r²SCAN puts the magnetic metals Cr, Fe and Co too low in energy beside many of their compounds, so one that has been made can seem unstable, most of all where that element is among its competing phases.", "r²SCAN can give a metal moments that are too large, or that the real one lacks, and can choose the wrong order."], "caution": "Some of these results are doubtful; see the notes after them.", "structure": {"cell": {"a": 6.871, "b": 12.213, "c": 4.696}, "sites": [["Y", "2a", 0, 0, 0], ["Y", "4g", 0.1328, 0.2879, 0], ["Y", "4h", 0.1795, 0.586, 0.5], ["Co", "2c", 0, 0.5, 0], ["Ga", "4h", 0.1009, 0.8404, 0.5]], "relaxed_in": "r²SCAN", "starting_structure": "a guess, made by putting other elements into a known structure and scaling its cell"}, "values": {"sites": {"Y1": {"Vzz_1e21_V_per_m2": -5.44, "asymmetry": 0.96}, "Y2": {"Vzz_1e21_V_per_m2": -3.6, "asymmetry": 0.79}, "Y3": {"Vzz_1e21_V_per_m2": 4.79, "asymmetry": 0.11}, "Co": {"Vzz_1e21_V_per_m2": 3.63, "asymmetry": 0.75, "isotope": "59Co", "quadrupole_coupling_size_MHz": 36.9, "highest_NQR_line_MHz": 7.42}, "Ga": {"Vzz_1e21_V_per_m2": 7.8, "asymmetry": 0.0, "isotope": "69Ga", "quadrupole_coupling_size_MHz": 32.3, "highest_NQR_line_MHz": 16.1}}}, "ground_state": {"method": "r²SCAN", "program": "dft", "energy_above_hull_meV_per_atom": 49, "magnetic_order": "antiferromagnetic", "kind_of_order_is_decided_in_this_method": false}, "notes_on_the_results": {"notes": ["Among the atoms of Ga, Vzz lies along 4 different directions.", "By Löwdin's projections, Ga's p orbital along the axis of Vzz holds 0.81 electrons, and the two across it 0.94 each on average. These counts move charge from anions to cations, so they compare only between sites with like neighbours, and to about 0.03 electron. In our tests an imbalance of under 0.2 electron followed the gradient poorly.", "At Y1, Y2, Y3 and Co, a coarser mesh of k-points may change the gradient by up to a quarter, or by 0.04 × 10²¹ V/m² where it is small.", "The gradients are those of the magnetic state, whose order, uneven filling of the orbitals or slight distortion can give a site a gradient or an asymmetry that the structure's symmetry forbids. Where it makes a site's atoms differ, the largest is given. Vzz runs from −3.60 to −3.44 at Y2. An NQR line leaves out the hyperfine field of that order, which would split it.", "Where the asymmetry is near 1, Vzz's sign and axis say little.", "The remaining notes are on the crystal's structure and ground state.", "The magnetic order is undecided, since the lowest states are too close to rank with confidence."]}, "run_times": {"this_property": ["r²SCAN single point with electric field gradients, 2 runs (32 atoms, spin-polarised): 2.5 min (70 k-points) and 3.0 min (144 k-points) on 16 vCPUs (AMD EPYC).", "r²SCAN single point (32 atoms, 126 k-points, spin-polarised): 5.9 min on 16 vCPUs (AMD EPYC).", "Together these used 3.0 vCPU-hours."]}}